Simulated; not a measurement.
{"formula": "Sr2Ag2NpS5", "space_group": "C2/m", "property": "orbital make-up of the electronic states", "method": {"name": "r²SCAN, with Löwdin's projections of the states", "program": "our DFT code", "known_error": "In our tests on 61 crystals, our DFT code and VASP agreed within 0.05 eV on a centre and 1 point on a share nine times in ten, but another choice of orbitals often changes a share by 10 to 60% of itself, and typically moves a centre by 0.1 eV, or by 0.3 for an early metal's d and 0.7 for a metal's p."}, "notes": ["Our DFT code projects the states on free atoms' orbitals, made orthogonal by Löwdin's method, and our own script averages over energy, so counts and shares are approximate.", "A shell's centre is the mean energy of the middle 80% of its filled states, over all its element's atoms, and its marks are the means around their 10% and 90% points. Its count includes its share of the bonds, so a formally empty shell has one too.", "Energies are from the valence-band top, and states are counted down to −12 eV, or −17 for Np 6d and S 3p. A shell may have gaps between its marks, so its centre is a mean and needn't be a level. Weight in a distant band can pull a mark far out, and the centre too.", "In reality the 5f states of Np are much changed by spin–orbit coupling and by correlation, which are left out, so their figures are only a rough guide.", "The shares of the highest filled and the lowest empty state are means over any states that are degenerate with them. Those within 0.3 eV can differ, since a flatter band nearby can outweigh that state.", "The rest of the states lies in shells that aren't named, such as most elements' outer s, or in no orbital, as between the atoms. Most metals' empty p shells aren't projected on, so their neighbours' counts and shares take in part of that weight.", "The empty d shell of Sr is projected on for the shares, and not for the counts.", "The d shells of Sr and Np are wide enough to take in part of the neighbours' states, so their weight in the filled states can be too high.", "The remaining notes are on the crystal's structure and ground state.", "A partly filled 5f shell has several states in r²SCAN, and a calculation can end in one that is up to 0.1 eV per atom above the lowest, with another gap and another ranking of the magnetic orders.", "The ground state's moments on neptunium are the spins alone, without the orbital moments that spin–orbit coupling brings. The real moments on neptunium, and their order, may be quite different, or they may vanish.", "r²SCAN puts the filled 5f levels of neptunium too high and the empty ones too low, so the real gap may be much wider than r²SCAN's.", "r²SCAN can choose the wrong magnetic order, or give one to a crystal that really has none."], "caution": "The crystal's structure or ground state is in some doubt; see the notes after the results.", "structure": {"cell": {"a": 13.59, "b": 4.064, "c": 9.982, "beta": 120.72}, "sites": [["Ag", "4i", 0.407, 0, 0.6629], ["Sr", "4i", 0.1616, 0, 0.7298], ["Np", "2a", 0, 0, 0], ["S", "2d", 0, 0.5, 0.5], ["S", "4i", 0.1808, 0, 0.2871], ["S", "4i", 0.3901, 0, 0.063]], "relaxed_in": "r²SCAN", "starting_structure": "a calculated one, made by putting other elements into a structure from the Materials Project or the Crystallography Open Database and relaxing it with the learned potential PET-OMat"}, "values": {"filled_shells": {"Ag 4d": {"electrons_per_atom": 9.8, "centre_eV": -3.42, "lower_mark_eV": -4.5, "upper_mark_eV": -1.3}, "Np 6d": {"electrons_per_atom": 2.3, "centre_eV": null, "lower_mark_eV": null, "upper_mark_eV": -1.7}, "Np 5f": {"electrons_per_atom": 4.0, "centre_eV": -0.95, "lower_mark_eV": -2.2, "upper_mark_eV": -0.4}, "S 3p": {"electrons_per_atom": 4.9, "centre_eV": -2.51, "lower_mark_eV": -4.4, "upper_mark_eV": -0.7}}, "shares_within_0.3_eV_of_the_valence_band_top_percent": {"S 3p": 53, "Ag 4d": 20, "Np 5f": 20, "Sr 4d": 4, "Np 6d": 1, "the rest": 2}, "shares_within_0.3_eV_of_the_conduction_band_bottom_percent": {"Np 5f": 78, "S 3p": 13, "Np 6d": 2, "Sr 4d": 2, "Ag 4d": 1, "the rest": 3}, "shares_of_the_highest_filled_state_percent": {"S 3p": 54, "Np 5f": 21, "Ag 4d": 19, "Sr 4d": 4, "the rest": 1}, "shares_of_the_lowest_empty_state_percent": {"Np 5f": 84, "S 3p": 10, "Sr 4d": 1, "Ag 4d": 1, "the rest": 3}}, "ground_state": {"method": "r²SCAN", "program": "our DFT code", "energy_above_hull_meV_per_atom": 0, "magnetic_order": "antiferromagnetic", "kind_of_order_is_decided_in_this_method": false}, "notes_on_the_results": {"notes": ["Part of Np 6d lies far down, among the s bands, which pull its lower mark down to −12.5 eV, and can pull its centre too, which comes out at −4.64 eV, so neither is given as a value.", "The remaining notes are on the crystal's structure and ground state.", "The magnetic order is undecided, since the lowest states are too close to rank with confidence.", "The gap depends on the order: in r²SCAN and on the same k-points, another state, with a net moment of 3.0 μB per formula unit, has a gap that is 0.08 eV narrower."]}, "run_times": {"this_property": ["Our DFT code, r²SCAN single point with density of states, 2 runs (20 atoms, 192 k-points, 980-point k-mesh for the density of states, spin-polarised): 4.8 to 6.5 min each on 16 vCPUs.", "Of these, the runs added for the analysis of the shells (methods run: r²SCAN) used 76 vCPU-minutes.", "Of these, the runs added for the analysis of the band edges (methods run: r²SCAN) used 1.7 vCPU-hours.", "A calculation may also rest on runs that weren't added for it."]}}